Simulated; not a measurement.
{"material": "Pt(111) on BaWO₄(101) (scheelite structure)", "family": "metal films on oxides and halides", "design": {"metal": "Pt(111)", "substrate": "BaWO4(101)"}, "interface": "Pt(111) on BaWO₄(101) (scheelite structure)", "metal_structure": "fcc", "model": "A clean film on a clean face, at 0 K. It is strained to a common cell with at least six of its atoms to a layer, and never to a smaller one or a multiple of that, even where the two lattices match, so it usually meets the face at many different sites. The work of adhesion is the work to part them, or twice the metal's surface energy if that is less. The contact angle follows from it by the Young–Dupré equation.", "method": "r²SCAN+rVV10 with PAW at 450 eV, in the DFT code. The learned potential PET-MAD searched for the face's reconstruction and the film's placing, and DFT relaxed the lowest that it found, with the ceramic's lower half held and the film's outer layers rigid. There is no dipole correction. Each material's crystal and surface energy, and an insulator's band edges, were calculated once beforehand, and aren't among this design's timed runs.", "check_against_measurements": {"summary": "The work of adhesion was compared with published wetting, mostly read at second hand (Harding 1970, Ogino 1973, Li 1992, Gladkikh 2015, and others). Nearly all is of liquid drops, whose works were divided by 0.78, the median ratio of the liquids' measured tensions to the calculated surface energies. On 46 pairs, changes were 0.73 J/m² off, against 0.84 for predicting none, but changes of substrate alone were no better than predicting none, and Fe, Co and Ni on silica came out about 1 J/m² too low. So the least change is supported only for a change of metal. A single contact angle, fitted to all pairs, does better, at 0.60. Pairs that reacted in the laboratory were left out, though some are allowed here, such as Ti on MgO. The angle was not scored, and the height and the barrier are unchecked. Three pairs that were found later, on Y₂O₃ and BaTiO₃, were missed by 0.4 to 0.6 J/m², and leave those figures nearly as they are. Only 16 of the listed crystals were compared, so the rest are unchecked, as are films of Sb, Bi and compounds.", "properties": {"work of adhesion": {"bar": "missed, with an error in a change of 0.73 J/m² where at most 0.45 was allowed, and 73% of signs right where 80% were needed", "least_change_taken_as_resolved": "0.8 J/m²"}}, "failed": {"a work of adhesion's change between two substrates": "an error in a change of 0.68 J/m², against a bar of 0.45 and 0.60 for predicting no change"}}, "warnings": ["There is no Hubbard U, and no spin unless the metal is a magnet, so electrons that pass to the oxide's cations are poorly described."], "work_of_adhesion_J_per_m2": 0.63, "work_to_part_J_per_m2": 0.63, "work_to_part_before_sides_relax_J_per_m2": 0.75, "work_to_part_by_PET_MAD_J_per_m2": 0.3, "given_back_as_sides_relax_J_per_m2": {"film": 0.04, "ceramic": 0.08}, "contact_angle_degrees": 134, "metal_surface_energy_J_per_m2": 2.1, "ceramic_surface_energy_mean_of_both_faces_J_per_m2": 0.69, "first_layer_above_highest_ceramic_atom_angstrom": 2.33, "first_layer_to_nearest_ceramic_atom": {"Pt–Ba": {"least_angstrom": 3.03, "mean_angstrom": 3.77, "film_atoms": 17, "film_atoms_near_the_least": 4, "near_means_within_angstrom": 0.35}, "Pt–O": {"least_angstrom": 2.18, "mean_angstrom": 3.23, "film_atoms": 17, "film_atoms_near_the_least": 2, "near_means_within_angstrom": 0.35}, "Pt–W": {"least_angstrom": 3.63, "mean_angstrom": 4.45, "film_atoms": 17, "film_atoms_near_the_least": 3, "near_means_within_angstrom": 0.35}}, "in_the_top_angstrom_of_a_cell_of_the_bare_face": "3 O and 1 Ba", "area_angstrom2": 115.9, "film_principal_strains": [0.0287, -0.0065], "angle_as_laid_between_film_shortest_in_plane_bond_and_face_shortest_repeat_degrees": 26.1, "k_mesh": [4, 2, 1], "electron_barrier_with_HSE06_edges_eV": 3.62, "ceramic_HSE06_gap_on_its_mesh_eV": 6.33, "barrier_range_over_the_middle_atoms_eV": 0.29, "barrier_definition": "The bulk's HSE06 conduction edge, lined up on the electrostatic potential at the slab's middle atoms, less the slab's r²SCAN+rVV10 Fermi level. The range is the span of those atoms' line-ups. That span is between single sites of a thin, relaxed slab, and isn't the mean's error. In 173 test designs the innermost atoms alone moved the mean by at most about 0.25 eV.", "bulk_HSE06_and_r2SCAN_edges_seconds_on_16_CPUs": 168, "crystals": ["BaWO₄ is indexed in I41/a, with a = 5.615 Å, c = 12.570 Å, as DFT relaxed it. It started from the Materials Project's entry mp-19048, which PET-MAD relaxed first."], "structure_relaxed_by_PET_MAD": {"cell_angstrom": [[-5.314, 5.199, 0.0], [-11.675, -10.398, 0.0], [0.0, 0.0, 29.3]], "elements": ["Ba", "Ba", "Ba", "O", "O", "O", "O", "O", "O", "O", "O", "O", "W", "W", "W", "O", "O", "O", "O", "O", "O", "W", "W", "W", "O", "O", "O", "O", "O", "O", "O", "O", "O", "Ba", "Ba", "Ba", "Ba", "Ba", "Ba", "O", "O", "O", "O", "O", "O", "O", "O", "O", "W", "W", "W", "O", "O", "O", "O", "O", "O", "W", "W", "W", "O", "O", "O", "O", "O", "O", "O", "O", "O", "Ba", "Ba", "Ba", "Pt", "Pt", "Pt", "Pt", "Pt", "Pt", "Pt", "Pt", "Pt", "Pt", "Pt", "Pt", "Pt", "Pt", "Pt", "Pt", "Pt", "Pt", "Pt", "Pt", "Pt", "Pt", "Pt", "Pt", "Pt", "Pt", "Pt", "Pt", "Pt", "Pt", "Pt", "Pt", "Pt", "Pt", "Pt", "Pt", "Pt", "Pt", "Pt", "Pt", "Pt", "Pt", "Pt", "Pt", "Pt", "Pt", "Pt", "Pt", "Pt", "Pt", "Pt", "Pt", "Pt", "Pt", "Pt", "Pt", "Pt", "Pt", "Pt", "Pt", "Pt", "Pt", "Pt", "Pt", "Pt", "Pt", "Pt", "Pt"], "positions_angstrom": [[-8.976, -5.505, 5.621], [-16.41, -5.505, 5.621], [-6.856, -0.306, 5.621], [-9.397, -1.08, 5.5], [-11.517, -6.278, 5.5], [-1.963, -1.08, 5.5], [-12.181, -1.762, 5.849], [-14.301, -6.961, 5.849], [-4.746, -1.762, 5.849], [-14.353, -3.957, 6.377], [-4.798, 1.242, 6.377], [-6.919, -3.957, 6.377], [-10.581, -1.795, 6.611], [-12.701, -6.994, 6.611], [-3.146, -1.795, 6.611], [-10.093, -3.506, 6.879], [-12.213, -8.705, 6.879], [-7.972, 1.693, 6.879], [-9.606, -6.753, 7.792], [-5.365, 3.645, 7.792], [-7.485, -1.554, 7.792], [-14.335, -3.237, 7.989], [-4.781, 1.962, 7.989], [-6.901, -3.237, 7.989], [-10.613, -0.937, 8.184], [-12.734, -6.136, 8.184], [-3.179, -0.937, 8.184], [-12.713, -3.154, 8.727], [-3.159, 2.045, 8.727], [-5.279, -3.154, 8.727], [-15.404, -4.208, 9.04], [-5.85, 0.991, 9.04], [-7.97, -4.208, 9.04], [-10.627, -4.761, 9.259], [-1.073, 0.438, 9.259], [-8.507, 0.438, 9.259], [-12.146, -1.084, 10.51], [-14.264, -6.314, 10.516], [-4.711, -1.08, 10.512], [-9.488, -6.764, 10.773], [-5.26, 3.63, 10.784], [-7.388, -1.537, 10.834], [-10.042, -2.708, 11.014], [-12.178, -7.929, 10.969], [-7.921, 2.466, 11.018], [-12.148, -4.973, 11.603], [-2.674, 0.2, 11.833], [-10.161, 0.244, 11.887], [-8.451, -2.588, 11.823], [-10.568, -7.812, 11.743], [-6.316, 2.608, 11.804], [-15.237, -4.268, 11.926], [-5.642, 0.962, 12.036], [-7.763, -4.227, 12.036], [-12.672, -2.394, 12.851], [-3.246, 2.75, 12.985], [-5.256, -2.298, 12.899], [-12.196, -4.096, 13.168], [-2.729, 1.09, 13.377], [-4.839, -3.966, 13.366], [-8.533, -1.88, 13.432], [-10.631, -7.159, 13.376], [-6.386, 3.336, 13.402], [-10.606, -4.102, 13.94], [-12.785, -9.198, 14.044], [-8.528, 1.257, 14.028], [-13.366, -4.827, 14.289], [-3.79, 0.333, 14.67], [-5.966, -4.501, 14.707], [-8.556, -5.644, 14.138], [-15.962, -5.508, 14.144], [-6.491, -0.343, 14.164], [-13.366, -3.238, 17.032], [-16.135, 0.746, 17.028], [-13.573, -0.498, 17.162], [-15.725, -4.751, 17.151], [-18.486, -0.773, 17.023], [-15.937, -2.011, 17.051], [-18.103, -6.3, 17.041], [-15.543, -7.499, 17.045], [-18.271, -3.524, 17.001], [-20.472, -7.822, 17.005], [-17.939, -9.024, 17.081], [-20.667, -5.034, 16.831], [-22.89, -9.359, 16.855], [-20.302, -10.582, 17.056], [-23.058, -6.605, 17.096], [-22.665, -12.126, 17.049], [-25.46, -8.119, 17.035], [-14.304, -1.958, 19.332], [-11.737, -3.148, 19.311], [-14.497, 0.831, 19.333], [-16.703, -3.465, 19.335], [-14.098, -4.698, 19.338], [-16.855, -0.704, 19.304], [-19.077, -4.987, 19.252], [-16.499, -6.236, 19.334], [-19.228, -2.24, 19.286], [-21.392, -6.505, 19.264], [-18.869, -7.742, 19.322], [-21.596, -3.789, 19.285], [-23.766, -8.092, 19.263], [-21.249, -9.257, 19.273], [-18.667, -10.501, 19.331], [-23.574, -10.801, 19.313], [-21.02, -12.018, 19.318], [-15.227, -0.628, 21.533], [-12.665, -1.851, 21.533], [-10.103, -3.074, 21.533], [-17.6, -2.157, 21.533], [-15.038, -3.38, 21.533], [-12.475, -4.604, 21.533], [-19.973, -3.686, 21.533], [-17.41, -4.909, 21.533], [-14.848, -6.133, 21.533], [-22.345, -5.215, 21.533], [-19.783, -6.438, 21.533], [-17.221, -7.662, 21.533], [-24.718, -6.744, 21.533], [-22.156, -7.968, 21.533], [-19.594, -9.191, 21.533], [-24.529, -9.497, 21.533], [-21.967, -10.72, 21.533], [-13.393, -3.278, 23.8], [-16.144, 0.698, 23.8], [-13.582, -0.526, 23.8], [-15.765, -4.807, 23.8], [-18.517, -0.832, 23.8], [-15.955, -2.055, 23.8], [-18.138, -6.336, 23.8], [-15.576, -7.56, 23.8], [-18.328, -3.584, 23.8], [-20.511, -7.866, 23.8], [-17.949, -9.089, 23.8], [-20.7, -5.113, 23.8], [-22.884, -9.395, 23.8], [-20.322, -10.618, 23.8], [-23.073, -6.642, 23.8], [-22.694, -12.147, 23.8], [-25.446, -8.171, 23.8]]}, "structure_relaxed_by_DFT": {"cell_angstrom": [[-5.314, 5.199, 0.0], [-11.675, -10.398, 0.0], [0.0, 0.0, 29.3]], "elements": ["Ba", "Ba", "Ba", "O", "O", "O", "O", "O", "O", "O", "O", "O", "W", "W", "W", "O", "O", "O", "O", "O", "O", "W", "W", "W", "O", "O", "O", "O", "O", "O", "O", "O", "O", "Ba", "Ba", "Ba", "Ba", "Ba", "Ba", "O", "O", "O", "O", "O", "O", "O", "O", "O", "W", "W", "W", "O", "O", "O", "O", "O", "O", "W", "W", "W", "O", "O", "O", "O", "O", "O", "O", "O", "O", "Ba", "Ba", "Ba", "Pt", "Pt", "Pt", "Pt", "Pt", "Pt", "Pt", "Pt", "Pt", "Pt", "Pt", "Pt", "Pt", "Pt", "Pt", "Pt", "Pt", "Pt", "Pt", "Pt", "Pt", "Pt", "Pt", "Pt", "Pt", "Pt", "Pt", "Pt", "Pt", "Pt", "Pt", "Pt", "Pt", "Pt", "Pt", "Pt", "Pt", "Pt", "Pt", "Pt", "Pt", "Pt", "Pt", "Pt", "Pt", "Pt", "Pt", "Pt", "Pt", "Pt", "Pt", "Pt", "Pt", "Pt", "Pt", "Pt", "Pt", "Pt", "Pt", "Pt", "Pt", "Pt", "Pt", "Pt", "Pt", "Pt", "Pt", "Pt"], "positions_angstrom": [[-8.976, -5.505, 5.621], [-16.41, -5.505, 5.621], [-6.856, -0.306, 5.621], [-9.397, -1.08, 5.5], [-11.517, -6.278, 5.5], [-1.963, -1.08, 5.5], [-12.181, -1.762, 5.849], [-14.301, -6.961, 5.849], [-4.746, -1.762, 5.849], [-14.353, -3.957, 6.377], [-4.798, 1.242, 6.377], [-6.919, -3.957, 6.377], [-10.581, -1.795, 6.611], [-12.701, -6.994, 6.611], [-3.146, -1.795, 6.611], [-10.093, -3.506, 6.879], [-12.213, -8.705, 6.879], [-7.972, 1.693, 6.879], [-9.606, -6.753, 7.792], [-5.365, 3.645, 7.792], [-7.485, -1.554, 7.792], [-14.335, -3.237, 7.989], [-4.781, 1.962, 7.989], [-6.901, -3.237, 7.989], [-10.613, -0.937, 8.184], [-12.734, -6.136, 8.184], [-3.179, -0.937, 8.184], [-12.713, -3.154, 8.727], [-3.159, 2.045, 8.727], [-5.279, -3.154, 8.727], [-15.404, -4.208, 9.04], [-5.85, 0.991, 9.04], [-7.97, -4.208, 9.04], [-10.627, -4.761, 9.259], [-1.073, 0.438, 9.259], [-8.507, 0.438, 9.259], [-12.136, -1.098, 10.476], [-14.243, -6.316, 10.486], [-4.696, -1.078, 10.464], [-9.474, -6.735, 10.804], [-5.237, 3.661, 10.807], [-7.376, -1.51, 10.82], [-10.03, -2.719, 11.016], [-12.165, -7.943, 10.993], [-7.904, 2.469, 10.992], [-12.101, -5.014, 11.612], [-2.614, 0.18, 11.786], [-10.142, 0.25, 11.79], [-8.43, -2.578, 11.798], [-10.548, -7.81, 11.752], [-6.304, 2.608, 11.783], [-15.181, -4.256, 11.913], [-5.602, 0.97, 11.991], [-7.712, -4.209, 12.002], [-12.684, -2.451, 12.856], [-3.244, 2.717, 12.946], [-5.263, -2.29, 12.836], [-12.208, -4.15, 13.179], [-2.716, 1.059, 13.332], [-4.839, -3.964, 13.273], [-8.539, -1.884, 13.408], [-10.627, -7.178, 13.391], [-6.406, 3.302, 13.394], [-10.641, -4.147, 14.006], [-12.796, -9.214, 14.061], [-8.527, 1.268, 13.928], [-13.39, -4.931, 14.25], [-3.814, 0.27, 14.564], [-5.97, -4.532, 14.591], [-8.532, -5.631, 14.039], [-15.984, -5.552, 14.05], [-6.49, -0.323, 14.079], [-13.344, -3.243, 16.932], [-16.093, 0.736, 16.898], [-13.534, -0.51, 17.051], [-15.714, -4.752, 17.028], [-18.46, -0.779, 16.88], [-15.915, -2.021, 16.922], [-18.082, -6.312, 16.938], [-15.523, -7.505, 16.931], [-18.26, -3.532, 16.863], [-20.442, -7.836, 16.907], [-17.912, -9.036, 16.976], [-20.656, -5.05, 16.739], [-22.842, -9.384, 16.755], [-20.264, -10.6, 16.956], [-23.017, -6.633, 16.992], [-22.635, -12.137, 16.931], [-25.415, -8.14, 16.929], [-14.32, -1.962, 19.203], [-11.736, -3.153, 19.181], [-14.506, 0.82, 19.2], [-16.709, -3.461, 19.199], [-14.091, -4.698, 19.198], [-16.863, -0.705, 19.162], [-19.07, -4.977, 19.118], [-16.495, -6.235, 19.203], [-19.221, -2.23, 19.151], [-21.381, -6.495, 19.146], [-18.87, -7.744, 19.201], [-21.584, -3.784, 19.156], [-23.774, -8.094, 19.147], [-21.253, -9.259, 19.143], [-18.664, -10.506, 19.204], [-23.562, -10.802, 19.182], [-21.026, -12.032, 19.19], [-15.244, -0.624, 21.387], [-12.682, -1.847, 21.387], [-10.119, -3.07, 21.387], [-17.617, -2.153, 21.387], [-15.054, -3.376, 21.387], [-12.492, -4.6, 21.387], [-19.989, -3.682, 21.387], [-17.427, -4.905, 21.387], [-14.865, -6.129, 21.387], [-22.362, -5.211, 21.387], [-19.8, -6.434, 21.387], [-17.238, -7.658, 21.387], [-24.735, -6.74, 21.387], [-22.173, -7.964, 21.387], [-19.611, -9.187, 21.387], [-24.546, -9.493, 21.387], [-21.984, -10.716, 21.387], [-13.409, -3.274, 23.654], [-16.161, 0.702, 23.654], [-13.599, -0.522, 23.654], [-15.782, -4.803, 23.654], [-18.534, -0.828, 23.654], [-15.972, -2.051, 23.654], [-18.155, -6.332, 23.654], [-15.593, -7.556, 23.654], [-18.344, -3.58, 23.654], [-20.528, -7.862, 23.654], [-17.966, -9.085, 23.654], [-20.717, -5.109, 23.654], [-22.901, -9.391, 23.654], [-20.338, -10.614, 23.654], [-23.09, -6.638, 23.654], [-22.711, -12.143, 23.654], [-25.463, -8.167, 23.654]]}, "notes_on_the_results": {"warnings": ["The ceramic's top, from which the height is taken, is at its highest O, and 0.32 Å above the bare face's. Of the atoms in its outer 1 Å, 3 of 9 O have risen by 0.15 to 0.32 Å and 1 of 1 W has risen by 0.18 Å. The rest have kept their heights within 0.1 Å."]}, "run_times": ["search of a film's placings with PET-MAD (140 atoms): 205 s on 16 vCPUs (AMD EPYC).", "r²SCAN+rVV10 relaxation of a slab, 5 runs (68 to 140 atoms): 76 to 732 s each on 16 vCPUs (AMD EPYC).", "r²SCAN+rVV10 levels of a slab (140 atoms): 165 s on 16 vCPUs (AMD EPYC)."]}